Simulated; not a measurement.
{"formula": "ZrTiMo14", "space_group": "Cmmm", "property": "Bader charges", "method": {"name": "r²SCAN, with Bader's analysis of the density", "program": "our DFT code", "known_error": "In our tests on over 100 crystals, our DFT code's and VASP's mean charges of an element differed by 0.01 e in the median, and by about 0.3 e at most, in perchlorates, where our DFT code's match a calculation with all the electrons."}, "notes": ["Sites are numbered by element in the order of the structure's list, and are given only where an element's atoms differ by 0.05 e or more.", "A Bader charge is not an oxidation state: in a salt it's usually smaller, and in an alloy it also counts how the atoms share the space.", "Our own script averages the atoms' charges, and gives any maximum of the density on a bond between two like atoms of a non-metal or metalloid to those atoms.", "Electrons between the atoms, as in an electride, count as an atom's unless the density has a maximum there."], "structure": {"cell": {"a": 6.332, "b": 8.976, "c": 8.975}, "sites": [["Zr", "2a", 0, 0, 0], ["Ti", "2b", 0.5, 0, 0], ["Mo", "2c", 0.5, 0, 0.5], ["Mo", "2d", 0, 0, 0.5], ["Mo", "4e", 0.25, 0.25, 0], ["Mo", "4f", 0.25, 0.25, 0.5], ["Mo", "8n", 0, 0.2519, 0.2513], ["Mo", "8o", 0.2522, 0, 0.2583]], "relaxed_in": "r²SCAN", "starting_structure": "a calculated one from the Alexandria database"}, "values": {"mean_charges_e": {"Zr": 1.14, "Ti": 1.19, "Mo": -0.17}, "charges_of_unlike_sites_e": {"Mo1": 0.04, "Mo2": 0.01, "Mo3": -0.49, "Mo4": -0.01, "Mo5": -0.11, "Mo6": -0.24}, "mean_basin_volumes_Å3": {"Zr": 13.2, "Ti": 10.2, "Mo": 16.5}}, "ground_state": {"method": "r²SCAN", "program": "our DFT code", "energy_above_hull_meV_per_atom": 39, "magnetic_order": "none"}, "run_times": {"this_property": ["Our DFT code, r²SCAN single point with Bader charges (16 atoms, 864 k-points): 38 s on 16 vCPUs (AMD EPYC)."]}}